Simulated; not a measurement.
{"formula": "Ga8SbAs7", "space_group": "F-43m", "property": "point defect", "of": {"defect": "interstitial As"}, "method": {"name": "HSE06 supercell at one k-point, with the atoms relaxed from where r²SCAN left them after a search in PBEsol, and corrected for its size, with r²SCAN's changes of energy in a larger supercell of 128 atoms", "program": "VASP 6.6.1, with our DFT code for the band gap and the permittivities, and pydefect 0.10.1 for the correction", "known_error": "This sort of defect wasn't checked systematically, but donors' levels deeper than 0.1 eV were 0.3 eV from measured ones on average, and anion vacancies' 0.5 eV; those tests had no larger supercell and no relaxation in the hybrid."}, "notes": ["Charges from +3 to −3 were calculated, in a supercell of 64 atoms whose images lie 11.5 Å apart. There, at one mean-value k-point, away from Γ, VASP relaxed 56 defect structures with PBEsol, and then, with r²SCAN, the best at each charge that the defect held. A relaxation stops, often at its first step in the second functional, once it is predicted to gain under 4 meV more in the first or 8 meV in the second, and that gain is counted. One that runs out of steps may have up to 50 meV left. The size correction (after Kumagai and Oba) uses a static permittivity of 13.2, from our DFT code's perturbation theory with r²SCAN. That functional gives this crystal a direct gap of only 0.55 eV, so the permittivity is a rough one, from a coarse k-mesh that avoids the points of high symmetry.", "Each charge's spin was chosen in PBEsol, at a k-point that splits degenerate levels, so a higher one may be the true one. Only its likeliest places were calculated, so a lower one may have been missed. Only the nearest neighbours are listed, so longer bonds may be left out.", "The remaining notes are on the crystal's structure and ground state.", "With spin–orbit coupling a gap in r²SCAN is usually too narrow, so it needn't be nearer the real one than the gap without."], "caution": "Some of these results are doubtful; see the notes after them.", "structure": {"cell": {"a": 11.455}, "sites": [["Ga", "16e", 0.1295, 0.1295, 0.1295], ["Ga", "16e", 0.6247, 0.6247, 0.6247], ["Sb", "4a", 0, 0, 0], ["As", "4b", 0.5, 0.5, 0.5], ["As", "24g", 0.0001, 0.25, 0.25]], "relaxed_in": "r²SCAN", "starting_structure": "an ordered model of a disordered alloy, made by putting other elements into a structure from the Materials Project or the Crystallography Open Database and relaxing it with the learned potential PET-OMat"}, "values": {"host_band_gap_eV": 0.91, "stable_charges": [2, 1, 0, -1], "transition_levels": [{"charges": "+2/+1", "above_valence_band_eV": 0.06, "below_conduction_band_eV": 0.85}, {"charges": "+1/0", "above_valence_band_eV": 0.23, "below_conduction_band_eV": 0.68}, {"charges": "0/-1", "above_valence_band_eV": 0.74, "below_conduction_band_eV": 0.17}]}, "ground_state": {"method": "r²SCAN", "program": "our DFT code", "energy_above_hull_meV_per_atom": 18, "magnetic_order": "none"}, "notes_on_the_results": {"notes": ["VASP then relaxed the perfect cell and seven of the defect's structures in HSE06, on the same lattice. The perfect cell's atoms hardly moved. The valence-band top is the perfect cell's highest level, moved by r²SCAN's step from its k-point to the true top, and the gap of 0.9 eV is HSE06's by our DFT code. These values leave out spin–orbit coupling, which narrows the ground state's gap by 0.14 eV.", "With r²SCAN, VASP also relaxed the states that are stable or nearly so in a larger supercell, of 128 atoms whose images lie 16.2 Å apart, and corrected them likewise. That changed their energies by −0.01 eV at +3, +0.06 eV at +2, +0.11 eV at +1, +0.12 eV at 0 and +0.11 eV at −1. HSE06 wasn't run in that cell, and its energies at those charges are given the same changes.", "As the Fermi level rises through the gap, the defect's charge goes from +2 to +1, then 0, then −1. (+2/+1) lies 0.06 eV above the valence-band top and 0.85 eV below the conduction-band bottom. (+1/0) lies 0.23 eV above the valence-band top and 0.68 eV below the conduction-band bottom. (0/−1) lies 0.74 eV above the valence-band top and 0.17 eV below the conduction-band bottom.", "Counting from the valence-band top, the study from r²SCAN's energies, in the same gap, has (+1/0) at 0.13 eV; (0/−1) at 0.66 eV.", "At a charge of −1, it has 2 Ga at 2.33 to 2.42 Å and 1 As at 2.41 Å, and one As atom has moved 1.3 Å away from it. At a charge of 0, with one unpaired electron and 61% of the atoms' spin on two As, it has 2 Ga at 2.35 to 2.65 Å and 1 As at 2.38 Å, and one As atom has moved 1.2 Å away from it. At a charge of +1, it has 2 As at 2.48 Å, 3 Ga at 2.60 to 2.65 Å and 1 Sb at 2.61 Å. At a charge of +2, with one unpaired electron and 45% of the atoms' spin on one As, it has 2 As at 2.56 Å, 1 Sb at 2.65 Å and 3 Ga at 2.66 Å.", "At a charge of +3 it can rearrange, but the best such structure that was found misses being stable by 0.06 eV where it comes nearest: it has 4 Ga at 2.58 to 2.83 Å, 5 As at 2.68 to 3.15 Å and 1 Sb at 2.72 Å.", "The defect's own relaxation in HSE06 gained 0.02 eV at +3, 0.01 eV at +2, 0.01 eV at +1, 0.01 eV at 0, 0.02 eV at −1, 0.02 eV at −2 and 0.01 eV at −3.", "At a charge of +1 the defect can capture an electron from the conduction-band bottom, which frees 0.68 eV. Its luminescence isn't settled, since with the atoms held the charge of 0 didn't stay on the defect, so these numbers are only for information. The atoms then move, by 15.9 amu^½ Å in mass-weighted distance, and give 1.18 eV to phonons, which is more than that, so it gives off no light. By the forces that set off that motion, the phonons' mean energy is 4 meV, and so the Huang–Rhys factor is 299. The two states' parabolas cross 0.05 eV up, which is the classical barrier to capture without light. Any error in HSE06's gap passes into these energies.", "At a charge of −3 at least one starting structure didn't settle, or rearranged the whole cell, and is left out. That near the valence-band top, and at so high a charge, (+2/+1) may not lie in the gap at all, given the error of the correction for the cell's size.", "The charge +1 is stable by only 0.09 eV, which is within this method's error, so it may not be stable at all.", "The remaining notes are on the crystal's structure and ground state.", "Without spin–orbit coupling, a narrow gap in r²SCAN of a compound of Sb, Te, Hg or Tl can be too wide as well as too narrow."]}, "run_times": {"this_property": ["Our DFT code, r²SCAN single point (16 atoms, 3×3×3 k-mesh): 9 s on 4 vCPUs (Intel Xeon Platinum 8488C).", "Our DFT code, HSE06 single point (16 atoms, 4×4×4 k-mesh): 40 s on 16 vCPUs (AMD EPYC).", "Our DFT code, r²SCAN single point with band energies (16 atoms, 4×4×4 k-mesh, bands at 4 k-points): 15 s on 4 vCPUs (Intel Xeon 6975P-C).", "Our DFT code, r²SCAN DFPT permittivity and Born charges with their ground state (16 atoms, 3×3×3 k-mesh): 7.4 min on 4 vCPUs (Intel Xeon Platinum 8175M).", "Our DFT code, r²SCAN DFPT Γ-point phonons with their ground state (16 atoms, 3×3×3 k-mesh): 15 min on 16 vCPUs (AMD EPYC).", "pydefect, finite-size charge corrections, 70 runs: 1 to 3 s each on 4 vCPUs, summing to 2.6 min.", "Its runs, timed or not, include those on the perfect crystal, and the semilocal search for the defect's structures."]}}